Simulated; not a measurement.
{"stack_from_the_bottom_up": "Cu(111) | 4 atomic planes of rock-salt TaN(001) | Cu(111)", "subject": "The electrical resistance and the adhesion of a thin crystalline layer between two conductors, as at the floor of a via in a chip's wiring.", "series": ["Conductors on both sides of 4 atomic planes of rock-salt TaN(001) (what changes is the conductor, and with it the match of the lattices)", "Liners between two crystals of Cu(111) (what changes is the liner, which is one sheet, a film of about 1 nm, or a few such films)"], "method": {"structure": "Plane-wave PAW r²SCAN in our DFT code, at 0 K, with a smooth cutoff centred on 510 eV and no spin–orbit coupling. The slab has 74 atoms and 28 Å², with vacuum beyond it and a dipole correction. Its crystals share one plane lattice, at which each bulk was relaxed along the normal. Each lead's outer planes keep that bulk's spacing, and the upper ones move as one block. The rest was relaxed with 28 k-points in the plane and 0.2 eV of Gaussian smearing, without spin.", "search": "The learned potentials PET-MAD-XS and PET-MAD proposed forms, in 360 relaxations and short anneals. Those varied each crystal's translation and twin, and the number of each lead's atoms at its face (by whole formula units), which come from or go to its bulk. 2 of 2 independent searches ended within 0.01 J/m² of PET-MAD's lowest. r²SCAN relaxed 3 forms, and the lowest that kept both leads' crystals whole is given. The faces, their terminations and orientation, and the repeat were chosen, and not searched. The interfaces were kept sharp, so mixing and reaction weren't tried.", "resistance": "Landauer transmission at zero bias between two semi-infinite perfect crystals, from plane-wave PAW DFT in our DFT code, in r²SCAN, PBEsol and LAK (the meta-GGA of Lebeda, Aschebrock and Kümmel), all on one structure. The junction's potential comes from a slab of 124 atoms, with about 15 Å or more of each crystal, k-points that span 38 Å or more, a Gaussian smearing of 0.1 eV and no search for lower electronic states. Each crystal's potential comes from a bulk run of its own. The plane waves fade out smoothly around 510 eV in r²SCAN, 480 eV in PBEsol and 570 eV in LAK. The conductance per area, G, is averaged over the electrons' energies at 300 K, with the atoms at rest, and is summed over 178 inequivalent k-points in r²SCAN, on a fixed mesh of 22×16. With G₁ and G₂ the perfect crystals' ballistic conductances, the specific resistance is 1/G − (1/G₁ + 1/G₂)/2, a formula that takes the arriving electrons' directions to be randomised. 1 fΩ m² is 10⁻¹⁵ Ω m².", "adhesion": "The work of adhesion parts two materials. A bare lead is left with a perfect, pure face, for which any atoms come from or go to its bulk, and a film stays on its other side. The stack has the same layers from both ends, so only its upper side was parted. Each half keeps the stack's plane lattice, and was shaken and relaxed by r²SCAN, with no search for reconstructions. The energies are single points with 60 k-points and 0.15 eV of smearing, extrapolated to none, each with a search for lower electronic states, which tries other magnetic orders in r²SCAN only. PBEsol and RPBE use r²SCAN's structures, scaled evenly to their own mean volume of the two leads."}, "checks_and_errors": {"resistance": "This method missed its lab check. On sharp joins of 27 pairs of elemental metals, the main method differed from the resistances measured in cold, mostly sputtered multilayers by a factor of 1.8 on average, with 16 too high, and several off by over threefold. A magnet counted by a quarter of the sum of its two spins' resistances. Without the 4 pairs that mix most in those samples the mean factor was 1.6. Where two pairs' measurements differ by over 75%, it ordered them rightly 83% of the time. Through a layer of h-BN it was many orders of magnitude under the one measurement, whose transferred sheet may not have been in clean contact. We found no usable measurement for a conducting liner, a residue or a compound's join. As a second code, SIESTA with TBtrans repeated 88 of our smaller junctions in PBEsol, on the same structures and by the same formula. Of those, 53 had a liner or residue, and 81 were drawn at random. It gave no result on 2 more. It hadn't finished 2 more. Our DFT code's whole resistance differed from SIESTA's by a median 1.9%, and by at most 17%.", "adhesion": "Works of adhesion missed our lab check, on 12 similar pairs, nearly all with Cu. Clean cells at 0 K differed from the measurements, most of which were made hot, by 99% of their size on average (10 too high).", "our_tests_of_these_stacks": "In 12 stacks, longer leads with refined k-points moved the resistance by under 4%, but by 9% through graphene. In eight, denser k-points moved the work by under 1%. Relaxing 4 Å more of each lead moved the work by up to 3%, and the resistance by up to 4% in six joins and by 5, 9 and 21% through three crystalline films. In 11 such stacks drawn at random, a search of twice the effort from another seed found a form over 0.01 J/m² lower once, by 0.08 J/m². The match matters more: Mo(001) | TiN(001) | Mo(001) had about three times the resistance and twice the adhesion with Mo[100] along TiN[110], atom for atom, as with their cube axes aligned, at 8:9 cells.", "limits": "The film has no vacancies or grain boundaries, and its atoms are at rest, so it lacks a real film's own resistivity, and its resistance needn't rise with its thickness. A real liner is often amorphous, off its formula or oxidised. A small repeat has no widely spaced misfit dislocations, and fixes the crystals' orientation and strain."}, "layers_in_r²SCAN": {"lower Cu": {"crystal": "fcc", "surface_cells": 5, "principal_strains_in_the_plane_percent": [1.4, 0.1], "strain_along_the_normal_percent": -0.6}, "TaN": {"crystal": "rock salt", "surface_cells": 3, "principal_strains_in_the_plane_percent": [-0.3, -2.8], "height_from_its_lowest_atom_to_its_highest_A": 7.47, "mean_and_largest_distance_of_an_atom_from_its_crystal's_site_A": [0.2, 0.42], "least_angle_between_its_closest_rows_of_metal_atoms_and_those_of_the_crystal_below_deg": 14}, "upper Cu": {"crystal": "fcc", "surface_cells": 5, "principal_strains_in_the_plane_percent": [1.4, 0.1], "strain_along_the_normal_percent": -0.6, "least_angle_between_its_closest_rows_of_metal_atoms_and_those_of_the_crystal_below_deg": 14, "orientation": "the lower lead's"}, "atoms_added_to_the_lower_and_the_upper_lead's_perfect_face": [0, 0]}, "resistance": {"by_method": {"r²SCAN": {"specific_resistance_fOhm_m2": 2.49, "conductance_per_fOhm_m2": 0.2955, "perfect_crystal's_ballistic_conductance_per_fOhm_m2": 1.11, "percent_of_channels_reflected": 73.4, "change_in_the_resistance_on_every_other_k_point_percent": -2.8}, "PBEsol": {"specific_resistance_fOhm_m2": 2.24, "conductance_per_fOhm_m2": 0.3189, "perfect_crystal's_ballistic_conductance_per_fOhm_m2": 1.11, "percent_of_channels_reflected": 71.3, "change_in_the_resistance_on_every_other_k_point_percent": -1.1}, "LAK": {"specific_resistance_fOhm_m2": 2.67, "conductance_per_fOhm_m2": 0.2804, "perfect_crystal's_ballistic_conductance_per_fOhm_m2": 1.11, "percent_of_channels_reflected": 74.8, "change_in_the_resistance_on_every_other_k_point_percent": -2.5}}, "range_across_methods_as_percent_of_their_mean": 17.5, "what_it_adds_to_a_via_of_10_by_10_nm_in_r²SCAN_ohm": 24.9}, "adhesion": {"TaN | upper Cu": {"work_of_adhesion_J_m2": {"r²SCAN": 2.38, "PBEsol": 2.31, "RPBE": 1.22}, "work_functions_of_the_parted_faces_in_r²SCAN_eV": {"lower half": 2.8, "upper half": 4.81}}}, "other_low_forms": [{"r²SCAN_energy_over_the_given_form_J_m2": 0.017, "r²SCAN_specific_resistance_fOhm_m2": 2.6}], "bonds_and_charges_in_r²SCAN": {"lower Cu | TaN": {"spacing_of_the_two_first_layers_A": 2.55, "their_ranges_of_heights_A": [0.03, 0.55], "pairs_of_the_two_materials": {"Cu-N": {"shortest_A": 3.0}, "Cu-Ta": {"shortest_A": 2.58, "within_3.32_A": {"per_nm2": 35.6, "mean_A": 2.81}}}, "atoms_at_the_interface": {"lower Cu": {"Cu": {"atoms": 5, "mean_bader_charge_e": -0.18}}, "TaN": {"Ta": {"atoms": 3, "mean_bader_charge_e": 1.9}, "N": {"atoms": 3, "mean_bader_charge_e": -1.7}}}}, "TaN | upper Cu": {"spacing_of_the_two_first_layers_A": 2.54, "their_ranges_of_heights_A": [0.55, 0.04], "pairs_of_the_two_materials": {"N-Cu": {"shortest_A": 3.0}, "Ta-Cu": {"shortest_A": 2.58, "within_3.32_A": {"per_nm2": 32.0, "mean_A": 2.75}}}, "atoms_at_the_interface": {"TaN": {"Ta": {"atoms": 3, "mean_bader_charge_e": 1.89}, "N": {"atoms": 3, "mean_bader_charge_e": -1.7}}, "upper Cu": {"Cu": {"atoms": 5, "mean_bader_charge_e": -0.18}}}}, "the leads' deeper relaxed planes": {"lower Cu": {"Cu": {"atoms": 10, "mean_bader_charge_e": 0.0}}, "upper Cu": {"Cu": {"atoms": 10, "mean_bader_charge_e": 0.0}}}, "net_bader_charge_e_per_nm2": {"lower Cu": -3.3, "TaN": 6.6, "upper Cu": -3.3}}, "structure": {"about": "The relaxed slab. Its first 10 atoms and its next 10 are perfect crystal, which the lower and the upper lead continue.", "cell_A": [[4.3852, 0.0, 0.0], [-2.1926, 6.4124, 0.0], [0.0, 0.0, 42.0]], "atoms_A": [["Cu", 1.527, 5.13, 8.553], ["Cu", 3.719, 1.282, 8.553], ["Cu", -0.666, 3.847, 8.553], ["Cu", 1.527, 0.0, 8.553], ["Cu", 1.527, 2.565, 8.553], ["Cu", 3.005, 0.0, 6.5], ["Cu", 3.005, 2.565, 6.5], ["Cu", -1.381, 5.13, 6.5], ["Cu", 0.812, 1.282, 6.5], ["Cu", 0.812, 3.847, 6.5], ["Cu", 3.647, 0.44, 32.879], ["Cu", -0.738, 3.005, 32.879], ["Cu", -0.738, 5.57, 32.879], ["Cu", 1.454, 1.722, 32.879], ["Cu", 1.454, 4.287, 32.879], ["Cu", 2.169, 5.57, 34.932], ["Cu", -0.024, 1.722, 34.932], ["Cu", -0.024, 4.287, 34.932], ["Cu", 2.169, 0.44, 34.932], ["Cu", 2.169, 3.005, 34.932], ["Cu", 3.685, 1.287, 14.722], ["Cu", -0.707, 3.837, 14.717], ["Cu", -0.765, 6.397, 14.742], ["Cu", 1.527, 2.558, 14.709], ["Cu", 1.423, 5.137, 14.74], ["Cu", 2.968, 2.565, 12.629], ["Cu", -1.439, 5.123, 12.657], ["Cu", 0.767, 1.28, 12.65], ["Cu", 0.767, 3.846, 12.651], ["Cu", 2.947, 0.008, 12.658], ["Cu", 2.244, 3.847, 10.594], ["Cu", 0.051, -0.002, 10.604], ["Cu", 0.057, 2.563, 10.592], ["Cu", 0.051, 5.129, 10.605], ["Cu", 2.244, 1.281, 10.594], ["Ta", 2.628, 4.745, 17.02], ["Ta", 2.613, 0.465, 17.028], ["Ta", 0.316, 2.603, 16.983], ["N", 0.398, 0.472, 17.534], ["N", 2.562, 2.607, 17.53], ["N", 0.405, 4.734, 17.531], ["Ta", 0.398, 0.477, 19.669], ["Ta", 2.567, 2.612, 19.663], ["Ta", 0.403, 4.724, 19.666], ["N", 0.38, 2.6, 19.37], ["N", 2.594, 4.752, 19.377], ["N", 2.585, 0.461, 19.384], ["Ta", 0.38, 2.59, 21.763], ["Ta", 2.573, 4.757, 21.765], ["Ta", 2.599, 0.457, 21.77], ["N", 0.381, 4.728, 22.054], ["N", 0.402, 0.468, 22.063], ["N", 2.579, 2.608, 22.048], ["Ta", 0.356, 4.736, 24.41], ["Ta", 0.465, 0.465, 24.45], ["Ta", 2.543, 2.604, 24.405], ["N", 2.605, 0.462, 23.902], ["N", 0.38, 2.595, 23.899], ["N", 2.571, 4.746, 23.9], ["Cu", 1.554, 4.28, 26.69], ["Cu", 3.644, 0.443, 26.726], ["Cu", -0.638, 3.019, 26.687], ["Cu", -0.705, 5.582, 26.714], ["Cu", 1.492, 1.719, 26.712], ["Cu", 2.227, 2.998, 28.774], ["Cu", 2.213, 5.569, 28.783], ["Cu", 0.021, 1.724, 28.781], ["Cu", 0.033, 4.295, 28.774], ["Cu", 2.204, 0.44, 28.804], ["Cu", 2.929, 1.724, 30.838], ["Cu", -1.455, 4.288, 30.828], ["Cu", 0.731, 0.442, 30.84], ["Cu", 0.737, 3.007, 30.828], ["Cu", 0.736, 5.571, 30.838]]}, "run_times": ["r²SCAN relaxation of a bulk crystal, in our DFT code, 2 runs (1 to 2 atoms): 4 to 6 s each on 8 vCPUs (AMD EPYC).", "r²SCAN relaxation of the bulk crystals on their common plane lattice, in our DFT code (2 atoms): 62 s on 16 vCPUs (AMD EPYC).", "search for the stack's forms with the learned potentials PET-MAD-XS and PET-MAD, 2 runs (74 atoms): 271 to 281 s each on 16 vCPUs (AMD EPYC).", "r²SCAN relaxation of the stack, in our DFT code, 3 runs (74 atoms): 26 to 36 s each on one H200.", "r²SCAN single point, in our DFT code, 3 runs (49 to 74 atoms): 40 to 83 s each on one H200.", "r²SCAN relaxation of one of the parted halves, in our DFT code (49 atoms): 23 s on one H100.", "PBEsol relaxation of a bulk crystal, in our DFT code (1 atoms): 6 s on 8 vCPUs (AMD EPYC).", "PBEsol single point, in our DFT code, 2 runs (49 to 74 atoms): 24 to 35 s each on one H200.", "RPBE relaxation of a bulk crystal, in our DFT code (1 atoms): 6 s on 8 vCPUs (AMD EPYC).", "RPBE single point, in our DFT code, 2 runs (49 to 74 atoms): 25 to 30 s each on one H200.", "r²SCAN relaxation of one of the parted halves, in our DFT code (25 atoms): 56 s on 16 vCPUs (AMD EPYC).", "r²SCAN single point, in our DFT code (25 atoms): 350 s on 16 vCPUs (AMD EPYC).", "PBEsol single point, in our DFT code (25 atoms): 180 s on 16 vCPUs (AMD EPYC).", "RPBE single point, in our DFT code (25 atoms): 157 s on 16 vCPUs (AMD EPYC).", "r²SCAN transmission in our DFT code, 2 runs (124 atoms): 50 to 52 s each on one H200.", "PBEsol transmission in our DFT code (124 atoms): 44 s on one H200.", "LAK transmission in our DFT code (124 atoms): 62 s on one H200."]}